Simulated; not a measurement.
{"formula": "CsK2NpCl6", "space_group": "P2_1/c", "property": "relaxed structure and formation energy", "method": {"name": "r²SCAN+U (U = 1 eV on Np)", "program": "dft", "known_error": "On 18 oxides and halides of Np and Pu in our tests, each left out of the fit of its elements' energies, it missed measured formation enthalpies by 0.04 eV per atom on average, but, partly against estimated enthalpies, it put some halides 0.05 to 0.27 too low."}, "notes": ["A learned potential took the relaxation's first steps, and DFT finished it. No distortion of lower symmetry was looked for, except any that an order of spins or orbitals brings, so the crystal may be unstable against one.", "The values with spin–orbit coupling rest on a further run, with no atom moved and the spins started along c. All the others leave it out.", "The hull is built from a list of measured and predicted phases of these elements, in the same method. Most of those were relaxed by a learned potential and then loosely by DFT, which in a few left the potential's cell as it was.", "The energies of the metals with a U, and of O₂, F₂ and Cl₂, each have a shift that is fitted to measured formation enthalpies.", "In our tests on halides, partly against estimated enthalpies, the method favoured trivalent Np too much, by up to 0.25 eV per atom, which bears on the energy above the hull.", "A label such as Cl1 counts that element's sites, in the structure's order.", "The formation energy is relative to bcc Cs, bcc K, Np's fitted energy and Cl₂'s fitted energy.", "Our list of phases has no other structure of this formula, so none was compared.", "The moments on neptunium are the spins alone, without the orbital moment, which opposes the spin and is usually as large or larger. The real moments on neptunium, and their order, may be quite different, or they may vanish.", "Neptunium has no stable isotope, so this crystal is radioactive.", "The formation energy isn't corrected for spin–orbit coupling.", "In our tests on NpO₂ and PuO₂, the gap in r²SCAN+U was 0.9 to 1.4 eV too narrow (against the measured gaps in McCleskey et al., J. Appl. Phys. 113, 013515, 2013).", "With spin–orbit coupling a gap in r²SCAN+U is usually too narrow, so it needn't be nearer the real one than the gap without.", "r²SCAN+U can choose the wrong magnetic order, or give one to a crystal that really has none."], "caution": "Some of these results are doubtful; see the notes after them.", "structure": {"cell": {"a": 7.772, "b": 8.137, "c": 13.471, "beta": 122.86}, "sites": [["Cs", "2a", 0, 0, 0], ["K", "4e", 0.2926, 0.0872, 0.7745], ["Np", "2d", 0.5, 0, 0.5], ["Cl", "4e", 0.1325, 0.055, 0.2868], ["Cl", "4e", 0.3179, 0.6591, 0.1005], ["Cl", "4e", 0.4322, 0.1948, 0.0597]], "relaxed_in": "r²SCAN+U (U = 1 eV on Np)", "before_relaxation": {"source": "a calculated one from the Alexandria database", "space_group": "P2_1/c", "cell": {"a": 7.787, "b": 8.233, "c": 13.652, "beta": 123.17}, "sites": [["Cs", "2a", 0, 0, 0], ["K", "4e", 0.2863, 0.0788, 0.7568], ["Np", "2d", 0.5, 0, 0.5], ["Cl", "4e", 0.1371, 0.0704, 0.29], ["Cl", "4e", 0.3089, 0.6713, 0.0852], ["Cl", "4e", 0.4366, 0.2173, 0.0828]]}}, "values": {"formation_energy_eV_per_atom": -2.318, "energy_above_hull_meV_per_atom": 45, "band_gap_eV": 2.84, "gap_is_direct": true, "least_direct_gap_eV": 2.84, "density_g_per_cm3": 3.07, "volume_Å3_per_atom": 35.78, "magnetic_order": "ferromagnetic", "kind_of_order_is_decided_in_this_method": false, "net_moment_μB_per_formula_unit": 4.0, "band_gap_with_spin_orbit_eV": 2.69, "dimensions_of_bonding": 3, "is_polar": false, "nearest_neighbours_Å": {"Np–Cl": 2.75, "K–Cl": 3.11, "Cs–Cl": 3.39}, "neighbours": {"Cs": "6 Cl (2 at 3.39, 2 at 3.45 and 2 at 3.46 Å) [CsCl₆ octahedron, angles 83 to 97°]", "K": "6 Cl at 3.11 to 3.49 Å [1 more Cl at 4.01 Å]", "Np": "6 Cl (2 at 2.75, 2 at 2.76 and 2 at 2.78 Å) [NpCl₆ octahedron, angles 84 to 96°]", "Cl1": "1 Np at 2.78 Å, 2 K at 3.16 and 3.21 Å and 1 Cs at 3.45 Å", "Cl2": "1 Np at 2.76 Å, 2 K at 3.17 and 3.28 Å and 1 Cs at 3.46 Å", "Cl3": "1 Np at 2.75 Å, 2 K at 3.11 and 3.49 Å and 1 Cs at 3.39 Å"}, "lowest_mixture_of_other_formulas": [{"formula": "K2NpCl5", "space_group": "Pnma", "share_of_atoms": 0.4, "formation_energy_eV_per_atom": -2.386, "structure_is_by_analogy": true}, {"formula": "Cs2NpCl5", "space_group": "Pnma", "share_of_atoms": 0.4, "formation_energy_eV_per_atom": -2.408, "structure_is_by_analogy": true}, {"formula": "KCl", "space_group": "Fm-3m", "share_of_atoms": 0.2, "formation_energy_eV_per_atom": -2.226, "structure_is_from": "the Materials Project"}], "energy_above_that_mixture_meV_per_atom": 45}, "notes_on_the_results": {"notes": ["The magnetic order is undecided, since the lowest states are too close to rank with confidence. The spins lie 7.8 Å or more apart and hardly couple, so they would be paramagnetic at all but the lowest temperatures.", "Occupations of the f shells' natural orbitals, out of 1 for each spin, with U = 1 eV on Np: Np, majority 1.00 × 4, 0.04 × 2, 0.01 and minority 0.04 × 2, 0.03, 0.01 × 3, 0.00. These 5f orbitals are found without spin–orbit coupling, which would mix them, so the real states are combinations of them.", "The electrons with a U may settle in several states, and this is the lowest that a search found in this cell.", "The band gap is direct, at the zone-boundary point k = (0.5, 0, 0). Both edges of the gap belong to the majority spin. The valence bands are as high at Γ, to within 0.01 eV. Here k is in the reciprocal axes of the conventional cell."]}, "run_times": {"relaxation_and_ground_state": ["The learned potential PET-OMat, first guess at the structure, which DFT may not use (20 atoms): 12 s on 4 vCPUs (Intel Xeon).", "r²SCAN+U single point, 10 runs (spin-polarised): from 16 s (20 atoms, 18 k-points) to 6.3 min (40 atoms, 32 k-points) on 16 vCPUs, summing to 18 min.", "r²SCAN+U single point, 3 runs (20 atoms, spin-polarised, light settings): from 71 s (8 k-points) to 76 s (12 k-points) on 4 vCPUs (Intel Xeon), summing to 3.6 min.", "r²SCAN+U search for the lowest filling of the orbitals, 2 runs (20 atoms, 4 k-points, spin-polarised, light settings): 87 s to 5.7 min each on 4 vCPUs (Intel Xeon).", "r²SCAN+U relaxation, 4 runs (spin-polarised): from 3.5 min (20 atoms, 60 k-points, 2 steps) to 18 min (20 atoms, 18 k-points, 20 steps) on 16 vCPUs (Intel Xeon), summing to 34 min.", "r²SCAN+U relaxation (40 atoms, 32 k-points, spin-polarised, 2 steps): 7.5 min on 32 vCPUs (Intel Xeon).", "r²SCAN+U single point with band energies, 3 runs (20 atoms, spin-polarised): from 19 s (12 k-points, bands at 13 k-points) to 2.8 min (64 k-points, bands at 55 k-points) on 16 vCPUs, summing to 5.7 min.", "r²SCAN+U+SOC single point with band energies, 2 runs (20 atoms, 12 k-points): 5.9 min (bands at 13 k-points) and 36 min (with a search for the band edges over many further k-points) on 16 vCPUs (Intel Xeon).", "Together these used 31 vCPU-hours."]}}